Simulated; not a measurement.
{"formula": "Y2Pt3ZnGe4", "space_group": "P-4m2", "property": "Bader charges", "method": {"name": "r²SCAN, with Bader's analysis of the density", "program": "our DFT code", "known_error": "In our tests on over 100 crystals, our DFT code's and VASP's mean charges of an element differed by 0.01 e in the median, and by about 0.3 e at most, in perchlorates, where our DFT code's match a calculation with all the electrons."}, "notes": ["Sites are numbered by element in the order of the structure's list, and are given only where an element's atoms differ by 0.05 e or more.", "A Bader charge is not an oxidation state: in a salt it's usually smaller, and in an alloy it also counts how the atoms share the space.", "Our own script averages the atoms' charges, and gives any maximum of the density on a bond between two like atoms of a non-metal or metalloid to those atoms.", "Electrons between the atoms, as in an electride, count as an atom's unless the density has a maximum there.", "The values leave out spin–orbit coupling."], "values": {"mean_charges_e": {"Y": 1.8, "Pt": -1.37, "Zn": 0.25, "Ge": 0.06}, "charges_of_unlike_sites_e": {"Pt1": -1.21, "Pt2": -1.44, "Ge1": 0.39, "Ge2": 0.39, "Ge3": -0.27}, "mean_basin_volumes_Å3": {"Y": 15.7, "Pt": 23.9, "Zn": 13.8, "Ge": 16.6}}, "structure": {"cell": {"a": 4.136, "c": 10.714}, "sites": [["Y", "2g", 0, 0.5, 0.2412], ["Pt", "1a", 0, 0, 0], ["Pt", "2g", 0, 0.5, 0.6339], ["Zn", "1b", 0.5, 0.5, 0], ["Ge", "1c", 0.5, 0.5, 0.5], ["Ge", "1d", 0, 0, 0.5], ["Ge", "2g", 0, 0.5, 0.8608]], "relaxed_in": "r²SCAN", "starting_structure": "a calculated one from the Alexandria database"}, "ground_state": {"method": "r²SCAN", "program": "our DFT code", "energy_above_hull_meV_per_atom": 18, "magnetic_order": "none"}, "run_times": {"this_property": ["Our DFT code, r²SCAN single point with Bader charges (10 atoms, 486 k-points): 58 s on 4 vCPUs (Intel Xeon)."]}}